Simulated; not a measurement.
{"material": "amorphous Si₃₇C₃₁H₁₈N₁₄ at 2.300 g/cm³", "family": "covalent amorphous films", "design": {"base": "Si", "second": "C", "second_percent": 31, "third": "H", "third_percent": 18, "fourth": "N", "fourth_percent": 14, "packing": 89}, "nominal_atomic_percent": {"C": 31.0, "H": 18.0, "N": 14.0, "Si": 37.0}, "method": "One cell of this glass, which learned potentials quenched from the melt and DFT then relaxed. One cell's values scatter about the glass's. Springs hindered gas molecules from forming while it was hot, and where there is Si they also hinder any O from bonding to C or H. The density is an input. So fast a quench leaves far more dangling bonds than a real film has, and the composition may really crystallise or unmix. VASP then calculated the cells in r²SCAN+rVV10 at one k-point, without spin. A cell counts as relaxed if no force is over 0.15 eV/Å. A learned potential proposes how the ions follow a strain or a field, and directions in which it slides are pinned. That can leave one cell's modulus a fifth too high. The moduli are Voigt's averages, an upper bound. Neighbours are counted within 0.4 Å of the sum of their covalent radii but not across four-membered rings, and their means are over the atoms other than hydrogen. The mean bond length averages each kind of bond's median, and leaves out bonds to hydrogen. The formation energy is from the elements' crystals and molecules, whose runs had their own cutoff and k-meshes, with no correction. The electrons' responses are plain r²SCAN's. The spectrum is of independent electrons on a finer mesh, with the empty bands raised by HSE06's shift. The index is at 633 nm, from ε∞ in a finite field, with that spectrum's dispersion. A defect's absorption can pull a cell's index below √ε∞.", "check_against_measurements": {"summary": "Against measurements on deposited films, at their measured densities, this method's mean error, and its root-mean-square error in a change, were: Young's modulus 15% high and 31% (9 cases, and 4 with no value); index 31% high and 76% (10 cases, and 7 with no value); dielectric constant κ 4% low and 23% (13 cases, and 1 with no value). Over amorphous materials of all sorts, they were 1% high and 2% for 50 bond lengths, and 1% high and 13% for 53 coordination numbers. The index did no better than predicting no change. No formation energy or thermal conductivity was compared.", "properties": {"Young's modulus": {"bar": "missed, with an error in a change of 31%, against a bar of 22% and 143% for predicting no change", "least_change_taken_as_resolved": "37%"}, "dielectric constant κ": {"bar": "missed, with an error in a change of 23%, against a bar of 15% and 40% for predicting no change", "least_change_taken_as_resolved": "27%"}, "mean bond length": {"bar": "missed, with an error in a change of 2.7% among films, against a bar of 2% and 22% for predicting no change", "least_change_taken_as_resolved": "4%"}, "mean coordination number": {"bar": "missed, with an error in a change of 13% (15% among films), against a bar of 10% and 69% for predicting no change", "least_change_taken_as_resolved": "17%"}}, "failed": {"refractive index": "an error in a change of 76%, against a bar of 3.5% and 18% for predicting no change"}}, "atoms_in_the_cell": {"C": 35, "H": 20, "N": 16, "Si": 42}, "density_g_per_cm3": 2.3, "youngs_modulus_gpa": 153.907, "mean_coordination": 3.806, "mean_bond_length_angstrom": 1.86, "formation_energy_ev_per_atom": -0.144, "pressure_gpa": -4.59, "static_dielectric_constant": 8.804, "refractive_index": 2.126, "bulk_modulus_gpa": 80.68, "shear_modulus_gpa": 65.101, "electronic_dielectric_constant": 5.444, "hse06_gap_between_levels_at_gamma_ev": 1.008, "failures": [], "structure_from_the_learned_potential": {"cubic_cell_side_angstrom": 11.001, "positions_angstrom": {"C": [[10.619, 7.032, 4.342], [9.676, 9.767, 4.105], [7.002, 6.194, 8.333], [6.128, 3.814, 10.031], [2.754, 3.389, 9.572], [6.501, 3.501, 8.642], [5.182, 6.97, 5.84], [5.894, 9.836, 6.98], [4.645, 1.031, 8.426], [7.145, 0.983, 10.015], [3.487, 6.315, 8.371], [1.281, 0.027, 7.894], [4.992, 6.341, 4.474], [10.594, 8.448, 6.985], [5.346, 7.202, 1.626], [4.88, 9.195, 4.08], [4.544, 1.934, 0.668], [5.338, 4.891, 10.529], [9.756, 3.56, 6.642], [1.704, 9.49, 4.316], [4.842, 8.069, 9.781], [3.153, 8.929, 6.939], [1.547, 0.894, 0.06], [3.523, 3.975, 5.708], [6.16, 4.166, 2.538], [2.655, 1.966, 2.92], [1.733, 8.928, 9.47], [5.525, 1.09, 3.354], [4.171, 10.892, 9.351], [2.572, 7.462, 2.818], [4.061, 3.704, 6.987], [3.393, 4.698, 1.58], [0.568, 9.356, 1.463], [6.116, 10.238, 1.041], [3.578, 0.667, 5.641]], "H": [[9.819, 3.893, 5.6], [7.275, 8.058, 10.857], [6.883, 10.0, 7.433], [10.217, 6.901, 3.332], [9.616, 0.749, 7.487], [10.03, 1.198, 2.858], [10.588, 6.028, 4.778], [9.596, 3.907, 10.49], [9.058, 2.723, 6.637], [0.611, 3.475, 0.291], [10.478, 7.628, 10.604], [7.238, 4.363, 2.445], [10.648, 7.406, 7.337], [9.82, 5.459, 7.462], [0.841, 5.64, 1.822], [9.934, 8.944, 7.712], [7.497, 7.138, 8.603], [10.166, 0.017, 9.673], [8.834, 10.47, 4.199], [8.953, 8.125, 1.882]], "N": [[7.739, 7.721, 5.618], [6.413, 1.788, 6.668], [3.393, 10.381, 1.916], [2.045, 6.978, 0.056], [7.532, 1.945, 1.364], [2.148, 6.57, 5.603], [6.621, 4.584, 5.751], [0.032, 1.014, 2.767], [9.223, 4.642, 7.481], [9.338, 10.698, 1.12], [8.615, 3.893, 10.239], [0.085, 2.417, 8.946], [1.397, 3.924, 4.114], [4.171, 3.539, 4.49], [0.745, 1.141, 5.158], [1.353, 4.565, 7.231]], "Si": [[5.156, 0.564, 6.671], [0.436, 3.109, 7.375], [5.249, 5.428, 1.386], [3.483, 7.128, 6.649], [9.514, 8.231, 5.316], [2.799, 4.679, 8.214], [0.306, 10.687, 4.311], [6.449, 1.643, 8.483], [2.907, 3.763, 3.085], [3.351, 9.83, 5.218], [2.25, 10.738, 9.575], [1.207, 2.592, 10.253], [3.908, 3.61, 0.025], [0.8, 8.228, 10.915], [1.878, 1.208, 6.588], [7.722, 0.273, 0.705], [2.211, 6.163, 1.548], [5.932, 3.481, 6.889], [3.019, 1.016, 1.39], [0.109, 0.138, 1.101], [6.812, 6.28, 6.417], [3.409, 2.313, 8.113], [4.476, 7.533, 3.188], [1.344, 9.192, 7.628], [1.924, 4.84, 5.58], [9.764, 9.317, 2.182], [3.008, 7.561, 9.747], [8.033, 4.597, 8.722], [5.979, 2.287, 2.106], [2.167, 9.247, 2.464], [5.653, 4.687, 4.268], [6.061, 8.6, 5.515], [5.346, 0.459, 10.739], [5.11, 10.458, 2.675], [1.094, 2.149, 3.796], [7.463, 2.709, 10.796], [5.256, 6.317, 9.202], [4.077, 1.655, 4.159], [5.914, 8.408, 0.374], [4.602, 9.336, 8.32], [1.465, 7.559, 4.337], [10.689, 0.755, 8.503]]}}, "structure_relaxed_by_dft": {"cubic_cell_side_angstrom": 11.001, "positions_angstrom": {"C": [[10.62, 7.01, 4.354], [9.681, 9.744, 4.096], [6.993, 6.223, 8.323], [6.141, 3.819, 10.034], [2.761, 3.391, 9.604], [6.554, 3.506, 8.648], [5.162, 6.986, 5.859], [5.888, 9.84, 6.966], [4.7, 1.06, 8.432], [7.162, 0.947, 10.019], [3.478, 6.314, 8.389], [1.275, 0.045, 7.902], [4.976, 6.324, 4.476], [10.607, 8.438, 6.987], [5.371, 7.19, 1.621], [4.884, 9.184, 4.08], [4.558, 1.923, 0.673], [5.352, 4.889, 10.51], [9.728, 3.573, 6.665], [1.709, 9.468, 4.315], [4.841, 8.084, 9.783], [3.133, 8.941, 6.94], [1.554, 0.895, 0.05], [3.578, 4.019, 5.7], [6.168, 4.157, 2.53], [2.67, 1.946, 2.91], [1.735, 8.938, 9.47], [5.547, 1.071, 3.369], [4.181, 10.904, 9.338], [2.582, 7.439, 2.811], [4.078, 3.712, 6.968], [3.408, 4.692, 1.583], [0.573, 9.353, 1.458], [6.129, 10.22, 1.044], [3.562, 0.674, 5.647]], "H": [[9.748, 3.881, 5.61], [7.29, 8.065, 10.824], [6.879, 10.013, 7.419], [10.217, 6.866, 3.342], [9.633, 0.738, 7.449], [10.034, 1.208, 2.846], [10.605, 6.004, 4.798], [9.512, 4.07, 10.638], [9.032, 2.73, 6.7], [0.599, 3.464, 0.327], [10.453, 7.658, 10.596], [7.25, 4.345, 2.426], [10.716, 7.381, 7.303], [9.539, 5.584, 7.188], [0.845, 5.601, 1.839], [9.948, 8.879, 7.758], [7.459, 7.18, 8.605], [10.133, 0.026, 9.666], [8.841, 10.456, 4.193], [8.95, 8.111, 1.876]], "N": [[7.746, 7.728, 5.633], [6.429, 1.804, 6.678], [3.403, 10.36, 1.905], [2.022, 6.974, 0.057], [7.526, 1.933, 1.353], [2.158, 6.572, 5.609], [6.639, 4.611, 5.75], [0.035, 1.018, 2.737], [9.2, 4.676, 7.48], [9.35, 10.683, 1.103], [8.602, 3.901, 10.223], [0.086, 2.418, 8.932], [1.431, 3.893, 4.134], [4.208, 3.515, 4.477], [0.758, 1.095, 5.133], [1.352, 4.557, 7.233]], "Si": [[5.16, 0.576, 6.655], [0.426, 3.083, 7.326], [5.244, 5.412, 1.403], [3.483, 7.14, 6.664], [9.513, 8.223, 5.32], [2.783, 4.667, 8.227], [0.308, 10.658, 4.314], [6.489, 1.636, 8.481], [2.919, 3.739, 3.089], [3.343, 9.836, 5.223], [2.25, 10.759, 9.555], [1.186, 2.602, 10.254], [3.902, 3.592, 0.056], [0.79, 8.239, 10.904], [1.836, 1.296, 6.612], [7.733, 0.25, 0.713], [2.209, 6.143, 1.544], [5.966, 3.491, 6.878], [3.022, 0.997, 1.378], [0.126, 0.135, 1.092], [6.794, 6.301, 6.402], [3.402, 2.298, 8.143], [4.481, 7.511, 3.191], [1.342, 9.219, 7.625], [1.937, 4.841, 5.588], [9.774, 9.303, 2.171], [3.001, 7.57, 9.759], [8.039, 4.656, 8.728], [5.971, 2.275, 2.109], [2.177, 9.225, 2.46], [5.654, 4.697, 4.265], [6.057, 8.601, 5.512], [5.352, 0.447, 10.742], [5.117, 10.439, 2.671], [1.109, 2.112, 3.792], [7.468, 2.676, 10.776], [5.246, 6.33, 9.184], [4.084, 1.639, 4.167], [5.927, 8.398, 0.367], [4.587, 9.342, 8.297], [1.472, 7.547, 4.33], [10.689, 0.76, 8.497]]}}, "run_times": ["melt and quenches on learned NEPs in LAMMPS, and an anneal on PET-MAD-S 1.6, 6 runs (112 to 113 atoms): 4,426 to 6,214 s each on 4 vCPUs (AMD EPYC).", "r²SCAN+rVV10 relaxation in VASP, 6 runs (112 to 113 atoms): 398 to 4,473 s each on 16 vCPUs (AMD EPYC, Intel Xeon).", "r²SCAN response to a field in VASP, 3 runs (113 atoms): 1,577 to 2,698 s each on 16 vCPUs (AMD EPYC).", "r²SCAN response to a field in VASP (again, by damped steps, as the Born charges had missed their sum rule), 2 runs (113 atoms): 2,510 to 2,611 s each on 16 vCPUs (AMD EPYC, Intel Xeon).", "r²SCAN+rVV10 force constants in VASP, 3 runs (113 atoms): 722 to 1,074 s each on 16 vCPUs (AMD EPYC, Intel Xeon).", "r²SCAN+rVV10 elastic constants in VASP, 6 runs (112 to 113 atoms): 1,121 to 5,248 s each on 16 vCPUs (AMD EPYC).", "HSE06 levels in VASP, 4 runs (112 to 113 atoms): 112 to 745 s each on 16 vCPUs (AMD EPYC).", "r²SCAN optical spectrum in VASP, 4 runs (112 to 113 atoms): 473 to 839 s each on 16 vCPUs (AMD EPYC).", "r²SCAN response to a field in VASP, with no result: 403 s on 16 vCPUs (AMD EPYC)."]}